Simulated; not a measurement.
{"formula": "Ce2O3", "space_group": "P-3m1", "property": "magnetic ground state among collinear orders", "method": {"name": "r²SCAN+U (U = 1 eV on Ce)", "program": "dft", "known_error": "On oxides and halides of Ce and uranium we have tested it on only two measured magnets, which are too few to give its error."}, "notes": ["The moments are spins alone, and a site's is that within a sphere whose radius is about 0.4 of its atom's shortest bond.", "A real form can lie above another if it is made at high pressure or temperature. DFT can also misrank two forms, as r²SCAN puts rutile above anatase, and hcp Co above bcc.", "In our tests on UO₂, CeO₂ and CeF₃, the gap in r²SCAN+U was about 1 to 3 eV too narrow (against the measured gaps in Chen and Kaltsoyannis, J. Phys. Chem. C 126, 11426, 2022; Lukens et al., Chemical Science, 2023; and Itoh et al., Journal of Luminescence, 2009)."], "caution": "Some of these results are doubtful; see the notes after them.", "values": {"magnetic_order": "antiferromagnetic", "kind_of_order_is_decided_in_this_method": true, "net_moment_μB_per_formula_unit": 0.0, "site_moments_μB": {"Ce": [0.92, -0.92]}, "list_of_orders": [{"order": "the ground state's order (spins opposed in all of the Ce–Ce pairs at 3.74 Å, all at 3.82 Å and all at 5.39 Å)", "energy_meV_per_magnetic_atom": -2.4}, {"order": "spins opposed in none of the Ce–Ce pairs at 3.74 Å, all at 3.82 Å and none at 5.39 Å", "energy_meV_per_magnetic_atom": -2.2}, {"order": "spins opposed in 2/3 of the Ce–Ce pairs at 3.74 Å, 2/3 at 3.82 Å and none at 5.39 Å", "energy_meV_per_magnetic_atom": -1.0}, {"order": "spins opposed in 1/3 of the Ce–Ce pairs at 3.74 Å, 2/3 at 3.82 Å and all at 5.39 Å", "energy_meV_per_magnetic_atom": -1.0}, {"order": "parallel spins", "energy_meV_per_magnetic_atom": 0}]}, "structure": {"cell": {"a": 3.877, "c": 6.091}, "sites": [["Ce", "2d", "1/3", "2/3", 0.2458], ["O", "1a", 0, 0, 0], ["O", "2d", "1/3", "2/3", 0.6457]], "relaxed_in": "r²SCAN+U (U = 1 eV on Ce)", "starting_structure": "a calculated one from the Materials Project"}, "measured": ["The measured magnetic order is antiferromagnetic, at about 2 K, by muon spin rotation and neutrons, on a polycrystal (Cote et al., arXiv:2303.11878, 2023).", "A real order can be non-collinear, or repeat over a longer distance than any of the few arrangements that are calculated."], "ground_state": {"method": "r²SCAN+U", "program": "dft", "energy_above_hull_meV_per_atom": 24}, "notes_on_the_results": {"notes": ["By their coarse meshes of k-points, the list's energies can be several meV off.", "The crystal lies 24 meV per atom above another structure of this formula, one from the Materials Project in space group Ia-3.", "Spins are opposed in all of the Ce–Ce pairs at 3.74 Å and in all at 3.82 Å. The spins form alternating (001) layers, 3.1 Å apart. The pairs that O bridges at over 140° are Ce–O–Ce at 5.39 Å (180°), all opposed.", "This is the lowest state found from nine collinear starts. The list's distances and energies, per Ce, are from rougher runs with fewer k-points, on the structure relaxed from parallel spins. With the full k-points, and relaxed only where that promised a gain, this state lies 2.4 meV per Ce below parallel spins. Relaxing this order promised next to no gain, so its structure is the one to which the parallel start relaxed. The list leaves out further states, from −0.5 up.", "The electrons with a U may settle in several states, and this is the lowest that a search found in this cell. The moment on Ce is the spin alone, without the orbital moment, which opposes the spin and is usually larger. A run that starts from free atoms' orbitals, with high parallel spins, ends instead in a metal. That lies 145 meV per atom above the lowest state that a search of the orbitals finds, with both on a starting guess that a learned potential had relaxed and DFT hadn't."]}}